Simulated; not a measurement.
{"formula": "SrMgSbF", "space_group": "P4/nmm", "property": "point defect", "of": {"defect": "Li on Mg's site"}, "method": {"name": "r²SCAN supercell at one k-point, searched from several starting structures in PBEsol, corrected for its size, and set against HSE06's band edges", "program": "VASP 6.6.1, with our DFT code for the band edges and the permittivity, and pydefect 0.10.1 for the correction", "known_error": "Twenty-four acceptors' levels were 0.26 eV from measured ones on average, and mostly too deep; formation energies were 0.5 eV off for Schottky and Frenkel pairs, nearly all in halides, and a like calculation of neutral oxygen vacancies was 0.8 eV off."}, "notes": ["Charges from +1 to −1 were calculated, in a supercell of 48 atoms whose images lie 10.0 Å apart. There, at one mean-value k-point, away from Γ, VASP relaxed eight defect structures with PBEsol, and then, with r²SCAN, the best at each charge that the defect held. A relaxation stops, often at its first step in the second functional, once it is predicted to gain under 4 meV more in the first or 8 meV in the second, and that gain is counted. One that runs out of steps may have up to 50 meV left. The size correction (after Kumagai and Oba) uses a static permittivity of 14.8 to 15.7 by axis.", "Only the nearest neighbours are listed, so longer bonds may be left out.", "The remaining notes are on the crystal's structure and ground state.", "The gap in r²SCAN is typically 20 to 30% too narrow, by our tests.", "With spin–orbit coupling a gap in r²SCAN is usually too narrow, so it needn't be nearer the real one than the gap without."], "values": {"host_band_gap_eV": 1.69, "stable_charges": [0, -1], "transition_levels": [{"charges": "0/-1", "above_valence_band_eV": 0.03, "below_conduction_band_eV": 1.65, "kind": "shallow acceptor"}], "formation_energy_with_fermi_level_at_valence_band_top_eV": {"0": 0.74, "-1": 0.78}, "formation_energy_with_fermi_level_in_mid_gap_eV": -0.06, "growth_for_these_energies": {"favours_the_defect": "most", "chemical_potentials_from_elements_at_0_K_eV": {"Li": -1.08, "Mg": -1.11}, "in_equilibrium_with": ["the phases into which the crystal would decompose, in its place", "solid SrF₂ from the Materials Project", "solid SrMg₂Sb₂ from the Materials Project", "solid LiF from the Materials Project", "solid SrSb (structure by analogy)"]}}, "structure": {"origin_choice": 2, "cell": {"a": 4.467, "c": 9.442}, "sites": [["Sr", "2c", 0.25, 0.25, 0.3725], ["Mg", "2a", 0.75, 0.25, 0], ["Sb", "2c", 0.25, 0.25, 0.8121], ["F", "2b", 0.75, 0.25, 0.5]], "relaxed_in": "r²SCAN", "starting_structure": "a calculated one from the Alexandria database"}, "ground_state": {"method": "r²SCAN", "program": "our DFT code", "energy_above_hull_meV_per_atom": 24, "magnetic_order": "none"}, "notes_on_the_results": {"notes": ["Aligned by the mean electrostatic potential, HSE06's valence-band top lies 0.20 eV below r²SCAN's, and its conduction-band bottom 0.03 eV below r²SCAN's, whose gap is 1.52 eV with the supercell's settings. These values leave out spin–orbit coupling, which narrows the ground state's gap by 0.17 eV. Unless it is said below, a deep level stays put while those edges move, so its depth changes by that edge's shift.", "The level (0/−1) is shallow: no deeper state of its hole was found by a search that began in PBEsol, and a hydrogen-like model with a calculated band mass of 0.55 free-electron masses binds it by roughly 0.033 eV.", "At a charge of −1, it has 4 Sb at 2.86 Å and 4 Mg at 3.07 Å, where Mg had 4 Sb at 2.85 Å and 4 Mg at 3.16 Å.", "These energies put the crystal 24 meV per atom above its competing phases of other formulas, which is within the functional's error, so it is taken as level with them, which narrows the chemical potentials' range or fixes them.", "F₂ is taken as no richer than at 1000 K and 1 bar, and all else is at 0 K. With the Fermi level less than 0.91 eV below the conduction-band bottom its energy is below zero, so it would form until it had pushed the Fermi level back."]}, "run_times": {"this_property": ["Our DFT code, HSE06 single point with band energies (8 atoms, 75 k-points, bands at 3 k-points): 37 s on 16 vCPUs (AMD EPYC).", "Our DFT code, r²SCAN single point with band energies (8 atoms, 147 k-points, bands at 4 k-points): 7 s on 4 vCPUs (AMD EPYC).", "Our DFT code, r²SCAN DFPT Γ-point phonons, permittivity and Born charges with their ground state (8 atoms, 72 k-points, 200-point k-mesh for the density and further k-points of its own for the field's response): 53 s on 16 vCPUs (AMD EPYC).", "pydefect, finite-size charge corrections, 7 runs: 2 to 4 s each on 4 vCPUs (AMD EPYC), summing to 21 s.", "Its runs, timed or not, include those on the perfect crystal, and any on an element, but not those behind its hull of competing phases."]}}